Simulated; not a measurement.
{"formula": "Na3NpO4(OH)2·6H2O", "space_group": "C2/c", "property": "one free layer's structure and bands, and the energy to peel it off the crystal", "method": {"name": "r²SCAN+rVV10, with HSE06 for the gap that is marked so", "program": "dft", "known_error": "In our tests its exfoliation energies lay within the wide scatter of measurements for three crystals and 35% under the one measurement for a fourth, the gaps of 11 monolayers were on average a fifth narrower than tunnelling spectra give on a substrate (which itself narrows them), and the ionisation energies of three dichalcogenides were within 0.15 eV of the usual values on a substrate, so that with the narrow gaps their affinities came out 0.4 to 0.6 eV too large, while wide-gap BN's ionisation energy was 1.5 eV too small. Those tests were all without HSE06."}, "notes": ["Energies are for each Å² that the layer has in the crystal.", "The layers touch through hydrogen atoms and may be held by hydrogen bonds, which hold none of the crystals in our tests.", "X lies along the layer's a, and Y along its b.", "The layer's other figures leave out spin–orbit coupling.", "The shortest contact between the crystal's layers is O–H.", "The layer was relaxed with about 14 Å of vacuum between its images, keeping its symmetry, and wasn't tested for distortions or unstable vibrations. Its cell is converged to about 0.3% by its stress, with any steps made between relaxations in fixed cells.", "The space group and the ground state are the bulk crystal's, as are the sizes of the errors in the later notes, though their warnings about the method hold for the layer too.", "The remaining notes are on the crystal's structure and ground state.", "Where empty 5f levels set the gap, that in r²SCAN+rVV10 can be far narrower than a hybrid functional's, and we haven't tested it against measurement.", "With spin–orbit coupling a gap in r²SCAN+rVV10 is usually too narrow, so it needn't be nearer the real one than the gap without."], "caution": "Some of these results are doubtful; see the notes after them.", "values": {"exfoliation_energy_meV_per_Å2": null, "exfoliation_energy_without_relaxing_the_layer_meV_per_Å2": 52.2, "layer_band_gap_eV": null, "layer_spacing_in_the_crystal_Å": 5.03, "shortest_contact_between_layers_Å": 1.77}, "structure": {"free_layer": {"layer_group_in_its_standard_setting": "p2/b11", "cell": {"a": 8.441, "b": 12.173, "gamma": 90.0}, "columns": ["element", "x", "y", "height_Å"], "atoms": [["Na", 0.089, 0.8874, -0.646], ["Na", 0.9111, 0.3874, -0.646], ["Na", 0.3267, 0.25, 0.0], ["Na", 0.6733, 0.75, 0.0], ["Na", 0.089, 0.6126, 0.646], ["Na", 0.9111, 0.1126, 0.646], ["Np", 0.5, 0.0, 0.0], ["Np", 0.5, 0.5, 0.0], ["O", 0.2357, 0.7482, -1.653], ["O", 0.7643, 0.2482, -1.653], ["O", 0.1583, 0.3519, -1.522], ["O", 0.8417, 0.8519, -1.522], ["O", 0.3596, 0.1102, -1.519], ["O", 0.6404, 0.6102, -1.519], ["O", 0.0595, 0.0727, -1.316], ["O", 0.9405, 0.5727, -1.316], ["O", 0.4957, 0.8776, -1.111], ["O", 0.5043, 0.3776, -1.111], ["O", 0.2968, 0.5388, -0.743], ["O", 0.7032, 0.0388, -0.743], ["O", 0.2968, 0.9612, 0.743], ["O", 0.7032, 0.4612, 0.743], ["O", 0.4957, 0.6224, 1.111], ["O", 0.5043, 0.1224, 1.111], ["O", 0.0595, 0.4273, 1.316], ["O", 0.9405, 0.9273, 1.316], ["O", 0.3596, 0.3898, 1.519], ["O", 0.6404, 0.8898, 1.519], ["O", 0.1583, 0.1481, 1.522], ["O", 0.8417, 0.6481, 1.522], ["O", 0.2357, 0.7518, 1.653], ["O", 0.7643, 0.2518, 1.653], ["H", 0.4048, 0.1102, -2.4], ["H", 0.5952, 0.6102, -2.4], ["H", 0.2064, 0.3233, -2.319], ["H", 0.7936, 0.8233, -2.319], ["H", 0.0005, 0.6024, -2.048], ["H", 0.9995, 0.1024, -2.048], ["H", 0.3352, 0.7889, -1.566], ["H", 0.6648, 0.2889, -1.566], ["H", 0.1747, 0.0904, -1.494], ["H", 0.8253, 0.5904, -1.494], ["H", 0.2648, 0.6733, -1.397], ["H", 0.7352, 0.1733, -1.397], ["H", 0.212, 0.4233, -1.358], ["H", 0.7881, 0.9233, -1.358], ["H", 0.212, 0.0767, 1.358], ["H", 0.7881, 0.5767, 1.358], ["H", 0.2648, 0.8267, 1.397], ["H", 0.7352, 0.3267, 1.397], ["H", 0.1747, 0.4096, 1.494], ["H", 0.8253, 0.9096, 1.494], ["H", 0.3352, 0.7111, 1.566], ["H", 0.6648, 0.2111, 1.566], ["H", 0.0005, 0.8976, 2.048], ["H", 0.9995, 0.3976, 2.048], ["H", 0.2064, 0.1767, 2.319], ["H", 0.7936, 0.6767, 2.319], ["H", 0.4048, 0.3898, 2.4], ["H", 0.5952, 0.8898, 2.4]], "relaxed_in": "r²SCAN+rVV10"}, "bulk_crystal": {"cell": {"a": 12.942, "b": 8.737, "c": 10.919, "beta": 118.07}, "sites": [["Na", "4e", 0, 0.5818, 0.25], ["Na", "8f", 0.1286, 0.1599, 0.3843], ["Np", "4c", 0.25, 0.25, 0], ["O", "8f", 0.0622, 0.0438, 0.1682], ["O", "8f", 0.0962, 0.3795, 0.0048], ["O", "8f", 0.1329, 0.391, 0.272], ["O", "8f", 0.1551, 0.233, 0.8036], ["O", "8f", 0.1562, 0.3267, 0.5623], ["O", "8f", 0.1936, 0.0597, 0.0246], ["H", "8f", 0.0233, 0.333, 0.9903], ["H", "8f", 0.0832, 0.0598, 0.7065], ["H", "8f", 0.0996, 0.0546, 0.1092], ["H", "8f", 0.1349, 0.3827, 0.1833], ["H", "8f", 0.1311, 0.4354, 0.5436], ["H", "8f", 0.1672, 0.3019, 0.6552], ["H", "8f", 0.2035, 0.4463, 0.3361]], "relaxed_in": "r²SCAN+rVV10", "starting_structure": "a calculated one from the Materials Project"}}, "ground_state": {"method": "r²SCAN+rVV10", "program": "dft", "energy_above_hull_meV_per_atom": 2, "magnetic_order": "none"}, "notes_on_the_results": {"notes": ["As the free layer relaxes it breaks or forms bonds (Na–O goes from 2.47 to 3.09 Å), so it's no longer the crystal's layer. So the relaxed layer's figures are unreliable, and none is given as a value. Its structure is given as its runs left it.", "The layer changes its shape when it's freed, with atoms moving by up to 1.6 Å.", "In the search for a better stacking of the layers, at least one stacking formed or broke a bond as its atoms relaxed, and is counted as it was before that.", "Where the edges lie is less sure than the gap, since other valleys may come close.", "In HSE06, by the DFT code, at the same positions and without spin–orbit coupling, the layer's gap is 3.73 eV, direct or nearly so. Spin–orbit coupling, which is left out, may narrow this gap, as it does those of UO₃'s forms by 0.4 to 1.0 eV (Wei et al., 2025). Without it, HSE06's gaps for four of those are 0.3 to 1.3 eV wider than the measured ones. The crystal's gap in HSE06 is 3.69 eV.", "In the DFT code's r²SCAN+rVV10, the layer's gap is 1.53 eV with spin–orbit coupling and 1.82 eV without."]}, "run_times": {"this_property": ["r²SCAN+rVV10 single point, 13 runs (60 atoms): from 27 s (36 k-points) to 73 s (6 k-points, cell with vacuum) on 16 vCPUs (AMD EPYC), summing to 10 min.", "r²SCAN+rVV10 relaxation in a fixed cell, 8 runs (60 atoms): from 2.5 min (6 k-points, cell with vacuum, 3 steps) to 17 min (6 k-points, cell with vacuum, 25 steps) on 16 vCPUs (AMD EPYC), summing to 56 min.", "r²SCAN+rVV10 single point with band energies, 4 runs (60 atoms, 6 k-points, cell with vacuum): from 81 s (bands at 10 k-points) to 1.8 min (bands at 27 k-points) on 16 vCPUs (AMD EPYC), summing to 6.4 min.", "HSE06 single point with band energies (60 atoms, 4 k-points, bands at 1 k-point, cell with vacuum): 9.7 min on 32 vCPUs (AMD EPYC).", "HSE06 single point with band energies (60 atoms, 18 k-points, bands at 2 k-points): 3.8 min on 16 vCPUs (Intel Xeon).", "r²SCAN+rVV10+SOC single point with band energies, 2 runs (60 atoms, 4 k-points, cell with vacuum): 7.7 min (bands at 11 k-points) and 29 min (with a search for the band edges over many further k-points) on 16 vCPUs (AMD EPYC).", "Together these used 35 vCPU-hours."]}}